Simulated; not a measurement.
{"formula": "CaCoF5", "space_group": "C2/m", "property": "magnetic ordering temperature, exchange couplings and magnons", "method": {"name": "r²SCAN+U (U = 2.3 eV on Co) fit to collinear orders' energies, with a classical Monte Carlo", "program": "The DFT code and UppASD 6.0.2", "known_error": "On oxides and fluorides with a U it was mostly too low, and came within a quarter of the measured ordering temperature for 7 of 9 in our first test but only 1 of 11 in a second, where it gave 0.1 to 2 times the measured one, and it was far too high for a ferromagnetic iodide."}, "notes": ["The couplings are from the energies of collinear orders, with the relaxed crystal held. 20 runs were made, in cells of up to 28 atoms. The k-meshes have 24 to 48 points.", "The Curie–Weiss temperature is much rougher than an ordering temperature, and can have the wrong sign where couplings compete.", "A coupling's neighbours are the number of such pairs that an atom of its first site has, on average.", "With the same couplings, quantum spins S would have mean-field and Curie–Weiss temperatures (S + 1)/S times as large as these classical ones.", "With a U the couplings and magnons may still be too strong. Classical spins order too low, which can hide that in the temperature.", "The remaining notes are on the crystal's structure and ground state.", "In our tests on five chlorides and bromides, the gap in r²SCAN with a U was up to 1.5 eV too narrow. We have tested no fluoride, whose gap may be several eV too narrow.", "r²SCAN+U can choose the wrong magnetic order, or give one to a crystal that really has none."], "caution": "Some of these results are doubtful; see the notes after them.", "values": {"neel_temperature_K": null, "mean_field_temperature_K": 272, "curie_weiss_temperature_K": -285, "model_keeps_the_order": true, "magnon_bandwidth_meV": 35, "fastest_magnon_speed_km_per_s": 20, "mean_spins_with_what_they_induce_μB": {"Co": 4.0}, "chief_couplings": [{"pair": "Co–Co", "distance_Å": 3.85, "neighbours": 2, "spins": "opposed", "J_meV": -35.2}, {"pair": "Co–Co", "distance_Å": 6.51, "neighbours": 2, "spins": "opposed", "J_meV": -0.7}, {"pair": "Co–Co", "distance_Å": 7.56, "neighbours": 4, "spins": "parallel", "J_meV": -0.15}, {"pair": "Co–Co", "distance_Å": 7.71, "neighbours": 2, "spins": "parallel", "J_meV": -0.5}]}, "structure": {"cell": {"a": 10.335, "b": 3.854, "c": 6.507, "beta": 128.34}, "sites": [["Ca", "2a", 0, 0, 0], ["Co", "2d", 0, 0.5, 0.5], ["F", "2c", 0, 0, 0.5], ["F", "4i", 0.2735, 0, 0.2902], ["F", "4i", 0.4889, 0, 0.1891]], "relaxed_in": "r²SCAN+U (U = 2.3 eV on Co)", "starting_structure": "a calculated one from the Open Quantum Materials Database"}, "ground_state": {"method": "r²SCAN+U", "program": "dft", "energy_above_hull_meV_per_atom": 23, "magnetic_order": "antiferromagnetic"}, "notes_on_the_results": {"notes": ["They are fitted to E = −Σ J e·e over pairs of unit vectors, so a positive J favours parallel spins. There are 7 couplings, out to 7.8 Å, which take in those of longer bonds. Of the couplings, 3 are too small to tell from none, and taken as none. The fit misses the energies by 0.07 meV per spin, where those energies span 72 meV per spin.", "All of one atom's couplings add up to: Co +70.2 meV. In such a sum each counts as positive where it favours this order. In the model, parallel spins lie 72 meV per spin above this order, with the structure held.", "In the model this order is stable against every small turn, so no spiral, canting or other order lies lower.", "In a classical Monte Carlo (UppASD) it orders at 32 K, against 272 K in mean field. Its couplings of over a twentieth of the strongest join the spins only into chains. The Monte Carlo's figure then rests on what little holds the order together, and on the shape of the sample that was simulated, so it isn't given as a value. Whether and where the real crystal orders would also depend on quantum fluctuations and on the anisotropy, which is left out.", "The magnons are from linear spin-wave theory without anisotropy. The long waves' speed in the slowest direction couldn't be settled.", "The remaining notes are on the crystal's structure and ground state.", "The crystal's relaxation began in space group Cm with 7 atoms in the primitive cell, and ended within 0.03 Å of the higher symmetry of space group C2/m.", "The crystal lies 23 meV per atom above another structure of this formula, one from OQMD in space group C2/c."]}, "run_times": {"this_property": ["r²SCAN+U single point, 10 runs (14 atoms, 48 k-points, spin-polarised): 8 to 22 s each on 4 vCPUs (AMD EPYC), summing to 2.5 min.", "r²SCAN+U single point, 10 runs (28 atoms, spin-polarised): from 9 s to 35 s (both of those: 24 k-points) on 16 vCPUs, summing to 2.9 min.", "UppASD, classical Heisenberg Monte Carlo temperature scan with the model's ground state and spin waves (2 spins and 10 couplings per cell, supercells of some thousands of spins): 16 s on 16 vCPUs (Intel Xeon).", "Together these used 61 vCPU-minutes."]}}